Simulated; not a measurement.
{"formula": "In2O3", "space_group": "R3m", "property": "band gap", "method": {"name": "HSE06, without phonons or spin–orbit coupling, but for the values that name the coupling", "program": "dft", "known_error": "In our tests on 31 oxides and halides of Zn, Cd, Ga, In, Ge, Sn or Sb, HSE06's gap was nearly always narrower than the measured one, by 0.55 eV on average."}, "notes": ["HSE06's band edges were sought on its k-mesh, at points where the ground state's bands lie at or near their edges, and where its own levels pointed to a narrower gap. So a place that symmetry doesn't fix is usually taken from those bands, and is only rough.", "Coordinates of k are in the reciprocal axes of the conventional cell."], "caution": "The crystal's structure or ground state is in some doubt; see the notes after the results.", "structure": {"cell": {"a": 3.507, "c": 18.909}, "sites": [["In", "3a", 0, 0, 0], ["In", "3a", 0, 0, 0.4977], ["O", "3a", 0, 0, 0.1161], ["O", "3a", 0, 0, 0.3415], ["O", "3a", 0, 0, 0.8868]], "relaxed_in": "r²SCAN", "starting_structure": "a calculated one from the Open Quantum Materials Database"}, "values": {"band_gap_eV": 2.03, "gap_type": "indirect", "valence_top_at": "near k = (0.25, 0.37, 1)", "conduction_bottom_at": "Γ", "least_direct_gap_eV": 2.48, "least_direct_gap_at": "Γ", "band_gap_with_spin_orbit_eV": 2.03}, "measured": ["Measured on In2O3 (cubic, Ia-3): band gap 2.8 eV.", "Measured on In2O3 (Ia-3): band gap 2.8 eV (indirect).", "Measured on In2O3 (cubic bixbyite, Ia-3): band gap 2.7 eV (single crystal, photoemission).", "Measured on In2O3 (bixbyite, Ia-3): band gap 2.9 eV.", "Measured on In2O3 (Ia-3): optical gap 3.7 eV (roughly, the onset of strong absorption, above a weak onset, at an unstated temperature)."], "ground_state": {"method": "r²SCAN", "program": "dft", "energy_above_hull_meV_per_atom": 109, "band_gap_eV": 1.12, "magnetic_order": "none"}, "notes_on_the_results": {"notes": ["Spin–orbit coupling doesn't change the gap in r²SCAN on this structure, and so is taken not to change HSE06's.", "The remaining notes are on the crystal's structure and ground state.", "The crystal lies 109 meV per atom above another structure of this formula, a measured one (COD 2310009) in space group Ia-3."]}, "run_times": {"this_property": ["HSE06 single point with band energies (5 atoms, 256 k-points, bands at 1 k-point): 7 s on 16 vCPUs (AMD EPYC).", "r²SCAN+SOC single point with band energies (5 atoms, 196 k-points, with a search for the band edges over many further k-points): 4 s on 16 vCPUs (AMD EPYC).", "Together these used 2.9 vCPU-minutes.", "Of these, the runs added for a study of the band edges with spin–orbit coupling (methods run: r²SCAN+SOC) used 64 vCPU-seconds.", "A calculation may also rest on runs that weren't added for it."]}}